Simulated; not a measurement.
{"formula": "Sr2Rh3Cu", "space_group": "R-3m", "property": "electric field gradients and quadrupole couplings", "method": {"name": "r²SCAN", "program": "dft", "known_error": "In our tests on 74 crystals, none a known magnet or with a U, 83 quadrupole couplings lay typically 10% from the measured ones, but small ones can be far off, and in four salts with nearly degenerate d orbitals Fe's Mössbauer splittings were mostly 1.6 to 3 times too large."}, "notes": ["The gradients are for atoms at rest. Vzz is the tensor's principal value of largest size. A coupling is the size of eQVzz/h, for the isotope's tabulated quadrupole moment Q (Stone, IAEA, INDC(NDS)-0833, 2021).", "The gradients are those of the magnetic state, whose order, uneven filling of the orbitals or slight distortion can give a site a gradient or an asymmetry that the structure's symmetry forbids. Where it makes a site's atoms differ, the largest is given. An NQR line leaves out the hyperfine field of that order, which would split it.", "The remaining notes are on the crystal's structure and ground state.", "r²SCAN can give a metal moments that are too large, or that the real one lacks, and can choose the wrong order."], "caution": "Some of these results are doubtful; see the notes after them.", "structure": {"cell": {"a": 5.448, "c": 13.152}, "sites": [["Sr", "6c", 0, 0, 0.3768], ["Rh", "9d", 0.5, 0, 0.5], ["Cu", "3a", 0, 0, 0]], "relaxed_in": "r²SCAN", "starting_structure": "a calculated one from the Alexandria database"}, "values": {"sites": {"Sr": {"Vzz_1e21_V_per_m2": -0.86, "asymmetry": 0.0, "isotope": "87Sr", "quadrupole_coupling_size_MHz": 6.38, "highest_NQR_line_MHz": 1.06}, "Rh": {"Vzz_1e21_V_per_m2": 5.64, "asymmetry": 0.55}, "Cu": {"Vzz_1e21_V_per_m2": -5.66, "asymmetry": 0.0, "Vzz_axis": "along c", "isotope": "63Cu", "quadrupole_coupling_size_MHz": 30.1, "highest_NQR_line_MHz": 15.0}}}, "ground_state": {"method": "r²SCAN", "program": "dft", "energy_above_hull_meV_per_atom": 0, "magnetic_order": "antiferromagnetic", "kind_of_order_is_decided_in_this_method": false}, "notes_on_the_results": {"notes": ["By Löwdin's projections, Cu's d orbitals hold 9.70 electrons, and dxy + dx²−y² − (dxz + dyz)/2 − dz² is +0.06, with z along the axis of Vzz. These counts move charge from anions to cations, so they compare only between sites with like neighbours, and to about 0.03 electron. A positive imbalance makes Vzz more positive, but uneven p orbitals, which aren't counted, often outweigh it.", "At Sr and Rh, a coarser mesh of k-points may change the gradient by up to a quarter, or by 0.04 × 10²¹ V/m² where it is small.", "The remaining notes are on the crystal's structure and ground state.", "The magnetic order is undecided, since the lowest states are too close to rank with confidence.", "The ground state leaves out spin–orbit coupling, which is strong on Rh, and can change or remove the moments, and with them the order and any gap."]}, "run_times": {"this_property": ["r²SCAN single point with electric field gradients, 2 runs (12 atoms, spin-polarised): 19 s (500 k-points) and 29 s (864 k-points) on 16 vCPUs (AMD EPYC).", "r²SCAN single point (12 atoms, 512 k-points, spin-polarised): 27 s on 16 vCPUs (AMD EPYC).", "Together these used 20 vCPU-minutes."]}}